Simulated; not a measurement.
{"formula": "LiSrAlF6", "space_group": "P-31c", "property": "the elastic constants, and the bulk, shear and Young's moduli", "method": {"name": "small strains, starting from the crystal as relaxed in BLYP", "program": "our DFT code", "run_in": "BLYP", "as_run": ["Our DFT code strained the relaxed crystal, in BLYP."], "in_general": "The cell is strained slightly along each independent direction, its atoms are relaxed, and the elastic constants are read from the stresses, in the ground state's own method and magnetic order. The moduli are Hill's means for a dense polycrystal at 0 K. They say how a perfect crystal gives at first, and nothing of when it yields or breaks. Our DFT code, VASP or ABINIT gives the forces and stresses, and our own scripts fit the constants to them. Outside our DFT code they also relax the atoms, and they correct VASP's stress for its cutoff."}, "notes": ["Our DFT code strained the relaxed crystal, in BLYP."], "structure": {"cell": {"a": 5.189, "c": 10.423}, "sites": [["Li", "2c", "1/3", "2/3", 0.25], ["Sr", "2b", 0, 0, 0], ["Al", "2d", "2/3", "1/3", 0.25], ["F", "12i", 0.0321, 0.3865, 0.6491]], "relaxed_in": "BLYP", "starting_structure": "a calculated one from the Materials Project"}, "values": {"bulk_modulus_in_GPa": 56, "shear_modulus_in_GPa": 29, "Young's_modulus_in_GPa": 75}, "notes_on_the_results": {"notes": ["Elastic constants in GPa (atoms relaxed under strains of about 1%, x along a and y in the plane of a and b): C₁₁ = 93.0, C₁₂ = 33.4, C₁₃ = 40.2, C₃₃ = 94.0, C₄₄ = 38.9, C₁₅ = 16.4.", "A polycrystal, by Hill's mean: bulk modulus 56.3 GPa, shear modulus 29.2 GPa, Young's modulus 74.8 GPa, Poisson's ratio 0.28."]}, "run_times": {"this_calculation": ["Our DFT code, BLYP relaxation in a fixed cell for the elastic constants, 4 runs (18 atoms, 108 k-points): from 11 s (4 steps) to 20 s (5 steps) on 16 vCPUs (Intel Xeon), summing to 56 s.", "Our DFT code, BLYP relaxation in a fixed cell for the elastic constants (18 atoms, 108 k-points, 1 step): 14 s on 4 vCPUs (Intel Xeon).", "Together these used 16 vCPU-minutes."]}}